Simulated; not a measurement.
{"formula": "Cu3Ag2Au4", "space_group": "C2/m", "property": "optical response and colour of a metal", "method": {"name": "r²SCAN", "program": "dft", "known_error": "In our tests on 21 metals, its reflectance near 633 nm missed the measured one by 4 percentage points in the median, but by 19 to 28 in copper, TiN and AuAl₂, and in an earlier test by 38 in VN."}, "notes": ["The spectrum is that of independent particles, without local fields or spin–orbit coupling. The free electrons' damping isn't calculated, but taken as 0.1 eV. The transitions between bands are smeared by 0.1 eV, and their lifetimes, which would smooth peaks and dips, are left out.", "A reflectance is a flat surface's at normal incidence, and the colour is that of its mirror reflection in daylight. They and ε are means over polarisations. The film is free-standing and has that mean ε, and the sunlight is AM1.5G. The sphere is far smaller than the wavelength, and a value for a range is a mean over photon energy.", "r²SCAN puts the filled d bands of Cu, Ag and Au too high, so any transitions from them begin too low, in a true metal by some tenths of an eV.", "The lowest plasmon is taken as the first energy at which ε₁ rises through zero with an ε₂ under 2, or under 5 if that zero is sharp."], "structure": {"cell": {"a": 8.874, "b": 4.081, "c": 8.289, "beta": 111.23}, "sites": [["Cu", "2a", 0, 0, 0], ["Cu", "4i", 0.346, 0, 0.4454], ["Ag", "4i", 0.319, 0, 0.7647], ["Au", "4i", 0.0231, 0, 0.3429], ["Au", "4i", 0.3384, 0, 0.1133]], "relaxed_in": "r²SCAN", "starting_structure": "a calculated one from the Alexandria database"}, "values": {"unscreened_plasma_energy_of_free_electrons_eV": 7.92, "least_unscreened_plasma_energy_over_polarisations_eV": 7.69, "polarisation_of_plasmon_and_onset": "none, as they are those of the mean ε", "lowest_plasmon_eV": null, "interband_onset_eV": null, "reflectance_percent": {"450 nm": 51, "550 nm": 65, "633 nm": 78, "650 nm": 82}, "permittivity_at_633_nm": {"ε1": -11, "ε2": 5.3}, "interband_ε2": {"0.5 eV": 67, "0.75 eV": 24, "1 eV": 9.2, "1.25 eV": 4.5, "1.5 eV": 2.7, "2 eV": 4.9, "3 eV": 6.5, "5 eV": 4.6}, "plasmonic_quality_−ε1/ε2_at_633_nm": 2.0, "colour_CIELAB": {"L*": 85, "a*": 4, "b*": 13, "C*": 14}, "sunlight_absorbed_by_an_opaque_piece_percent": 20, "daylight_through_a_10_nm_film_percent": 47, "width_of_hyperbolic_range_eV": 0.0, "absorption_of_a_small_sphere_in_water_um2_per_um3": {"400 to 700 nm": 32, "700 to 1350 nm": 1.1}, "mean_interband_ε2_from_800_to_2500_nm": 16}, "ground_state": {"method": "r²SCAN", "program": "dft", "energy_above_hull_meV_per_atom": 49, "magnetic_order": "none"}, "notes_on_the_results": {"notes": ["The free electrons' plasma energy is 7.92 eV (8.2 along b, 7.8 at 37° from c and 7.7 at 16° from a). The mean ε₁ first rises through zero at 6.48 eV, but with an ε₂ of 3.5 that is too damped to count as a plasmon. With such a loss a zero counts only if its width is under a fifth of its energy, and this one's width is more than that energy. The mean ε has no plasmon up to 22 eV.", "Up to 8 eV, the mean ε₂ of the transitions between bands has a local peak of 6.8 at 3.4 eV. It is already over 1 at 0.3 eV, the lowest energy that is looked at, so no onset is given.", "At 633 nm, depending on the polarisation, the reflectance runs from 76 to 80%, a contrast of 4 points.", "The absorption of a small sphere of it in water has no strong, clear peak between 0.5 and 5 eV, but rises to 89 μm² per μm³ by 5 eV. The sphere's plasmon needs ε₁ near −3.5 and a small ε₂.", "From 6.34 eV to 7.08 eV, ε₁ is negative for one polarisation and positive for another. But to count as hyperbolic it has to be larger in size than ε₂ in both, and no such range is 0.05 eV wide. Within that stretch it comes nearest at 6.51 eV, where ε is −0.11 + 3.5i at 54° from c and 0.11 + 3.5i at 33° from a."]}, "run_times": {"this_property": ["r²SCAN single point with independent-particle optics (9 atoms, 480 k-points, 240-point k-mesh for the optics, 131 bands, k·p interpolation between the k-points): 2.1 min on 4 vCPUs (AMD EPYC)."]}}